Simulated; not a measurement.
{"formula": "Pd2TiSn", "space_group": "Fm-3m", "property": "relaxed structure and ground state", "method": {"name": "PBEsol", "program": "VASP 6.6.1", "in_general": "The crystal is relaxed with density functional theory in VASP, a plane-wave PAW code, using PBEsol, a GGA functional, with spin. DFT starts from a learned potential's guess (PET-MAD or PET-OMat) where that lies near the starting structure, and from the starting structure too where the guess goes far. A few collinear magnetic orders are tried wherever a moment survives, and the relaxation keeps the starting symmetry unless such an order lowers it. All this is at 0 K, for perfectly ordered crystals, without zero-point energy, spin–orbit coupling, a Hubbard U or long-range dispersion forces. VASP gives the energies, forces and stresses, and our own optimiser moves the atoms and the cell, with the stress corrected for the finite cutoff."}, "values": {"volume_Å3_per_atom": 16.22, "density_g_per_cm3": 9.71, "formation_energy_eV_per_atom": -0.635, "band_gap_eV": 0.0, "magnetic_order": "none"}, "structure": {"cell": {"a": 6.378}, "sites": [["Pd", "8c", 0.25, 0.25, 0.25], ["Ti", "4a", 0, 0, 0], ["Sn", "4b", 0.5, 0.5, 0.5]], "relaxed_in": "PBEsol", "starting_structure": "a calculated one from the Materials Cloud three-dimensional crystals database, as copied in the data set Massive Atomic Diversity", "before_relaxation": {"space_group": "Fm-3m", "cell": {"a": 6.374}, "sites": [["Pd", "8c", 0.25, 0.25, 0.25], ["Ti", "4a", 0, 0, 0], ["Sn", "4b", 0.5, 0.5, 0.5]]}}, "notes_on_the_results": {"notes": ["Relaxed Pd₂TiSn: space group Fm-3m, 4 atoms in the primitive cell, 16.22 Å³ per atom, 9.71 g/cm³", "Neighbours: Pd has 4 Ti at 2.76 Å, 4 Sn at 2.76 Å and 6 Pd at 3.19 Å. Ti has 8 Pd at 2.76 Å and 6 Sn at 3.19 Å. Sn has 8 Pd at 2.76 Å and 6 Ti at 3.19 Å.", "Formation energy: −0.635 eV per atom, from fcc Pd (space group Fm-3m, ferromagnetic in PBEsol, unlike the real metal), ω-Ti (space group P6/mmm; PBEsol puts this form 14 meV per atom lower than hcp Ti) and white Sn (space group I4_1/amd; PBEsol puts this form 30 meV per atom lower than grey Sn).", "Magnetism: no moments. No lower state came from starting with parallel spins.", "Band gap (PBEsol): none, so it is a metal. The density of states at the Fermi level, averaged over about 0.1 eV, is 0.61 per eV per atom."]}, "run_times": {"this_calculation": ["VASP, PBEsol single point, 3 runs (4 atoms, light settings): from 16 s (7×7×7 k-mesh) to 23 s (7×7×7 k-mesh, spin-polarised) on 16 vCPUs, summing to 56 s.", "The learned potential PET-OMat, finite-difference Hessian to precondition DFT's relaxation, 2 runs (4 atoms): 7 to 12 s each on 4 vCPUs.", "VASP, PBEsol relaxation, 2 runs (4 atoms): 27 s (7×7×7 k-mesh, 2 steps) and 80 s (12×12×12 k-mesh, 3 steps) on 16 vCPUs (AMD EPYC).", "VASP, PBEsol single point with band energies (4 atoms, 9×9×9 k-mesh, bands at 72 k-points): 43 s on 16 vCPUs (AMD EPYC).", "Together these used 56 vCPU-minutes."]}}